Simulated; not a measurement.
{"formula": "C20H22F4I2N4O2", "space_group": "P-1", "property": "refractive index and optical absorption", "method": {"name": "r²SCAN+rVV10 by independent particles, moved to HSE06's gap, without excitons, local fields, phonons or spin–orbit coupling", "program": "dft", "known_error": "In our tests on three crystals of molecules or rare-gas atoms the refractive index was 6 to 9% too high, partly because their relaxed cells are denser than the measured ones."}, "notes": ["Local fields, which are strong in a molecule or a molecular ion, would lower the index most along its bonds, and can halve the birefringence, though they hardly changed a carbonate's. If p, d or f levels of I form a band edge, spin–orbit coupling mixes them, which can brighten a weak or forbidden transition, though not one that parity forbids, and can shrink the spread between polarisations.", "The onsets rest on HSE06's gap, which is too narrow in such crystals, and leave out excitons, which lower a real edge and so take back much of that error, or reverse it. In our two tests, that gap lay 0.3 and 0.4 eV above the measured edge of absorption.", "Coordinates of k are in the reciprocal axes of the conventional cell.", "The remaining notes are on the crystal's structure and ground state.", "In a crystal of molecules, the gap in r²SCAN+rVV10 was typically 35 to 45% narrower than by G₀W₀ in our tests.", "With spin–orbit coupling a gap in r²SCAN+rVV10 is usually too narrow, so it needn't be nearer the real one than the gap without."], "caution": "Some of these results are doubtful; see the notes after them.", "structure": {"cell": {"a": 4.865, "b": 5.023, "c": 22.332, "alpha": 95.37, "beta": 92.71, "gamma": 91.36}, "sites": [["C", "2i", 0.0485, 0.4223, 0.0264], ["C", "2i", 0.1306, 0.6895, 0.586], ["C", "2i", 0.1858, 0.4338, 0.3397], ["C", "2i", 0.2596, 0.939, 0.5646], ["C", "2i", 0.2782, 0.5528, 0.7754], ["C", "2i", 0.3057, 0.1134, 0.251], ["C", "2i", 0.3591, 0.3486, 0.2885], ["C", "2i", 0.3482, 0.7905, 0.8103], ["C", "2i", 0.4405, 0.8747, 0.5118], ["C", "2i", 0.428, 0.4814, 0.7256], ["H", "2i", 0.0152, 0.5729, 0.5487], ["H", "2i", 0.0968, 0.0459, 0.3561], ["H", "2i", 0.0963, 0.0723, 0.5519], ["H", "2i", 0.1129, 0.4259, 0.7886], ["H", "2i", 0.1385, 0.9766, 0.2594], ["H", "2i", 0.2885, 0.5572, 0.6019], ["H", "2i", 0.239, 0.8511, 0.8505], ["H", "2i", 0.3225, 0.7572, 0.4749], ["H", "2i", 0.3823, 0.0491, 0.6018], ["H", "2i", 0.3839, 0.2959, 0.6976], ["H", "2i", 0.3912, 0.2514, 0.4746], ["O", "2i", 0.1636, 0.6746, 0.3566], ["N", "2i", 0.0528, 0.242, 0.3657], ["N", "2i", 0.4477, 0.0454, 0.2026], ["I", "2i", 0.2254, 0.6892, 0.1026], ["F", "2i", 0.1673, 0.7158, 0.9553], ["F", "2i", 0.2386, 0.2486, 0.0078]], "relaxed_in": "r²SCAN+rVV10", "starting_structure": "a measured one from the Crystallography Open Database"}, "values": {"refractive_index_at_long_wavelengths": 1.77, "electronic_permittivity": 3.13, "refractive_index_at_589_nm": 1.81, "refractive_index_at_589_nm_by_polarisation": {"at 50° from a": 1.61, "at 40° from a": 1.83, "at 46° from c": 1.97}, "birefringence_at_long_wavelengths": 0.314, "birefringence_at_589_nm": 0.355, "abbe_number": 24, "onset_of_direct_absorption_at_1_per_μm_eV": 4.35, "onset_above_band_gap_eV": 0.22, "onset_of_direct_absorption_at_10_per_μm_eV": 4.71, "direct_absorption_at_589_nm_per_μm": 0, "efficiency_of_an_ideal_solar_cell_0.5_μm_thick_by_direct_absorption_percent": 0.0}, "ground_state": {"method": "r²SCAN+rVV10", "program": "dft", "energy_above_hull_meV_per_atom": 289, "magnetic_order": "none"}, "notes_on_the_results": {"notes": ["Every transition is moved up by 0.86 eV, which makes the least direct gap 4.22 eV, as in HSE06. The band gap in HSE06 is 4.13 eV, and without phonons nothing is absorbed between the two.", "The transition across r²SCAN+rVV10's least direct gap, at the zone-boundary point k = (0, 0.5, −0.5), is weak: its Kane energy 2|p|²/m is 0.05 eV, as a mean over polarisations. The first transition at that point whose mean Kane energy is 1 eV or more lies 1.00 eV higher.", "Some polarisation reaches 1 per μm at 4.26 eV, and at 4.48 eV all of them do, a spread of 0.22 eV. The first polarisation lies at 32° from b and the last at 33° from a, 36° apart. In between, the strongest absorption falls back to 1.4 per μm, at 4.34 eV.", "Up to 11 eV, the mean ε₂, smoothed by 0.1 eV, has peaks of 4.9 at 5.3 eV, 2.1 at 6.6 eV and 2.5 at 9.1 eV.", "Spin–orbit coupling, which is left out, narrows the least direct gap by 0.25 eV, and may move the onsets by as much."]}, "run_times": {"this_property": ["HSE06 single point with band energies (54 atoms, 16 k-points, bands at 5 k-points): 29 s on 32 vCPUs (Intel Xeon).", "r²SCAN+rVV10 single point with independent-particle optics (54 atoms, 30 k-points, 229 bands, k·p interpolation between the k-points): 23 s on 16 vCPUs (AMD EPYC).", "r²SCAN+rVV10 single point with independent-particle optics (54 atoms, 30 k-points, 1 k-point for the optics, 76 empty bands): 42 s on 16 vCPUs (Intel Xeon).", "Together these used 33 vCPU-minutes."]}}